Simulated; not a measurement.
{"formula": "Ta2Pt9Zn", "space_group": "P4/mmm", "property": "optical response and colour of a metal", "method": {"name": "r²SCAN", "program": "dft", "known_error": "In our tests on 21 metals, its reflectance near 633 nm missed the measured one by 4 percentage points in the median, but by 19 to 28 in copper, TiN and AuAl₂, and in an earlier test by 38 in VN."}, "notes": ["The spectrum is that of independent particles, without local fields or spin–orbit coupling. The free electrons' damping isn't calculated, but taken as 0.1 eV. The transitions between bands are smeared by 0.1 eV, and their lifetimes, which would smooth peaks and dips, are left out.", "A reflectance is a flat surface's at normal incidence, and the colour is that of its mirror reflection in daylight. They and ε are means over polarisations. The film is free-standing and has that mean ε, and the sunlight is AM1.5G. The sphere is far smaller than the wavelength, and a value for a range is a mean over photon energy. The dip is the lowest clear local minimum from 390 to 750 nm, and its place is only rough.", "The lowest plasmon is taken as the first energy at which ε₁ rises through zero with an ε₂ under 2, or under 5 if that zero is sharp."], "structure": {"cell": {"a": 3.96, "c": 11.774}, "sites": [["Ta", "2g", 0, 0, 0.3245], ["Pt", "1c", 0.5, 0.5, 0], ["Pt", "2e", 0, 0.5, 0.5], ["Pt", "2h", 0.5, 0.5, 0.3347], ["Pt", "4i", 0, 0.5, 0.1692], ["Zn", "1a", 0, 0, 0]], "relaxed_in": "r²SCAN", "starting_structure": "a calculated one from the Alexandria database"}, "values": {"unscreened_plasma_energy_of_free_electrons_eV": 2.02, "polarisation_of_plasmon_and_onset": "none, as they are those of the mean ε", "lowest_plasmon_eV": null, "interband_onset_eV": null, "reflectance_percent": {"450 nm": 61, "550 nm": 57, "633 nm": 57, "650 nm": 57}, "permittivity_at_633_nm": {"ε1": 16, "ε2": 33}, "dip_in_reflectance": {"wavelength_nm": 620, "reflectance_percent": 57}, "interband_ε2": {"0.5 eV": 11, "0.75 eV": 19, "1 eV": 36, "1.25 eV": 40, "1.5 eV": 35, "2 eV": 33, "3 eV": 28, "5 eV": 8.4}, "colour_CIELAB": {"L*": 81, "a*": 0, "b*": -3, "C*": 3}, "sunlight_absorbed_by_an_opaque_piece_percent": 41, "daylight_through_a_10_nm_film_percent": 12, "width_of_hyperbolic_range_eV": 0.0, "absorption_of_a_small_sphere_in_water_um2_per_um3": {"400 to 700 nm": 7.1, "700 to 1350 nm": 2.4}, "mean_interband_ε2_from_800_to_2500_nm": 30}, "ground_state": {"method": "r²SCAN", "program": "dft", "energy_above_hull_meV_per_atom": 16, "magnetic_order": "none"}, "notes_on_the_results": {"notes": ["The free electrons' plasma energy is 2.02 eV (2.0 across c and 2.1 along c). The mean ε₁ first rises through zero at 0.27 eV, but with an ε₂ of 26 that is too damped to count as a plasmon. The mean ε has no plasmon up to 24 eV.", "Up to 8 eV, the mean ε₂ of the transitions between bands has a local peak of 40 at 1.2 eV. It is already over 1 at 0.3 eV, the lowest energy that is looked at, so no onset is given.", "At 633 nm, depending on the polarisation, it reflects 58% across c and 55% along c, a contrast of 3 points.", "The absorption of a small sphere of it in water has no strong, clear peak between 0.5 and 5 eV, but rises to 61 μm² per μm³ by 5 eV. The sphere's plasmon needs ε₁ near −3.5 and a small ε₂.", "From 2.62 eV to 3.10 eV, ε₁ is negative for one polarisation and positive for another, and that is the widest of several such stretches. But to count as hyperbolic it has to be larger in size than ε₂ in both, and no such range is 0.05 eV wide. Within that stretch it comes nearest at 3.00 eV, where ε is −3.3 + 27i across c and 3.7 + 30i along c."]}, "run_times": {"this_property": ["r²SCAN single point with independent-particle optics (12 atoms, 324 k-points, 162-point k-mesh for the optics, 214 bands, k·p interpolation between the k-points): 2.9 min on 4 vCPUs (AMD EPYC)."]}}